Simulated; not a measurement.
{"series": "Permittivity and gap: rutile TiO₂ with 4 M for Ti in 8 formula units, with its cations in a quasi-random order, stress-free", "what_changes": "M", "about": "These values are gathered from the members' own records, and the series may have further members that aren't given here. A pair of members is compared in the methods that have both. The methods disagree on it if two put it in opposite orders, each by more than any stated margin, and it's otherwise too close to tell if one is within that margin. Signs are counted likewise. A percentage is null where the mean size is within the margin. Agreement between methods doesn't show that they're right.", "quantities": [{"quantity": "1000 over the mean static permittivity", "methods_and_checks": ["DFT in VASP at 0 K, in small ordered cells, from structures that the learned potential PET-MAD proposed. Each functional has its own relaxations. A ferroelectric cell's permittivity is that of one frozen domain. So a dopant or strain that makes it more polar can lower it here, and yet raise it at room temperature, by bringing the Curie point nearer. No such permittivity has a check against measurements. Of the checks against measurements that bear on such cells, r²SCAN+rVV10 passed 1 and missed 3, as the members' records say. It missed the check of changes with doping and alloying. A doped cell is one arrangement in one shape of cell, either of which can decide the sign of a change. Undoped rutile TiO₂ is much too soft here. Its permittivity in r²SCAN+rVV10 is about 270 along a and 440 along c, against a measured 90 and 167 at room temperature, and 115 and 251 at 4 K (Samara and Peercy). So it probably turns polar too readily with strain or dopants. In PBEsol even the stress-free crystal distorts, by its vibration at (½, ½, ¼), which the real one doesn't."], "members": [{"member": "Ce", "note": "As the cell repeats, its added Ce atoms form an endless network of sites under 4.7 Å apart. By formal charges, its ions' shifts give a polarisation in µC/cm² of 22.3 in r²SCAN+rVV10, 23 in PBEsol and 23.1 in the LDA. Its own record lists a doubt.", "r²SCAN+rVV10": 27.9, "PBEsol": 27.9, "LDA": 29.6}, {"member": "Ge", "note": "As the cell repeats, its added Ge atoms form an endless network of sites under 4.7 Å apart. By formal charges, its ions' shifts give a polarisation in µC/cm² of 3.3 in r²SCAN+rVV10, 5.8 in PBEsol and 4.6 in the LDA. Its own record lists a doubt.", "r²SCAN+rVV10": 18.1, "PBEsol": 23.1, "LDA": 23.3}, {"member": "Hf", "note": "As the cell repeats, its added Hf atoms form an endless network of sites under 4.7 Å apart. By formal charges, its ions' shifts give a polarisation in µC/cm² of 8.7 in r²SCAN+rVV10, 9.5 in PBEsol and 8.2 in the LDA. Its own record lists a doubt.", "r²SCAN+rVV10": 14.6, "PBEsol": 12.6, "LDA": 15.2}, {"member": "Si", "note": "As the cell repeats, its added Si atoms form an endless network of sites under 4.7 Å apart. By formal charges, its ions' shifts give a polarisation in µC/cm² of 10.9 in r²SCAN+rVV10, 11.6 in PBEsol and 10.6 in the LDA. Its own record lists a doubt.", "r²SCAN+rVV10": 29.3, "PBEsol": 28.4, "LDA": 31.6}, {"member": "Sn", "note": "As the cell repeats, its added Sn atoms form an endless network of sites under 4.7 Å apart. By formal charges, its ions' shifts give a polarisation in µC/cm² of 6.1 in r²SCAN+rVV10, 7.5 in PBEsol and 5 in the LDA. Its own record lists a doubt.", "r²SCAN+rVV10": 24.2, "PBEsol": 24.0, "LDA": 23.1}, {"member": "Te", "note": "As the cell repeats, its added Te atoms form an endless network of sites under 4.7 Å apart. By formal charges, its ions' shifts give a polarisation in µC/cm² of 30.1 in r²SCAN+rVV10, 27.7 in PBEsol and 22.5 in the LDA. Its own record lists a doubt.", "r²SCAN+rVV10": 27.2, "PBEsol": 27.0, "LDA": 23.2}, {"member": "Zr", "note": "As the cell repeats, its added Zr atoms form an endless network of sites under 4.7 Å apart. By formal charges, its ions' shifts give a polarisation in µC/cm² of 8.7 in r²SCAN+rVV10, 9.7 in PBEsol and 7.7 in the LDA. In r²SCAN+rVV10 a direction is too flat to resolve, so the value may be as low as 0. Its own record lists a doubt.", "r²SCAN+rVV10": 0.6, "PBEsol": 7.4, "LDA": 7.2}], "agreement": {"margin": 0.4, "all methods": {"on_each_member's_sign": {"agree": 7, "disagree": 0}, "on_each_pair's_order": {"agree": 18, "disagree": 0, "too_close_to_tell": 3}}, "PBEsol against r²SCAN+rVV10": {"on_each_member's_sign": {"agree": 7, "disagree": 0}, "on_each_pair's_order": {"agree": 21, "disagree": 0}, "mean_difference": 1.21, "mean_absolute_difference_as_percent_of_the_mean_size": 10.6, "mean_absolute_difference_in_changes_between_members_as_percent_of_their_mean_size": 31.5}, "LDA against r²SCAN+rVV10": {"on_each_member's_sign": {"agree": 7, "disagree": 0}, "on_each_pair's_order": {"agree": 18, "disagree": 0, "too_close_to_tell": 3}, "mean_difference": 1.61, "mean_absolute_difference_as_percent_of_the_mean_size": 15.2, "mean_absolute_difference_in_changes_between_members_as_percent_of_their_mean_size": 37.8}}}, {"quantity": "the permittivity between fields of ±1 MV/cm along the most polarisable axis", "methods_and_checks": ["DFT in VASP at 0 K, in small ordered cells, from structures that the learned potential PET-MAD proposed. Each functional has its own relaxations. Of the checks against measurements that bear on such cells, r²SCAN+rVV10 passed none and missed 1, as the members' records say. A doped cell is one arrangement in one shape of cell, either of which can decide the sign of a change."], "members": [{"member": "Ce", "note": "As the cell repeats, its added Ce atoms form an endless network of sites under 4.7 Å apart. Its own record lists a doubt.", "r²SCAN+rVV10": 40.0, "PBEsol": 40.5, "LDA": 38.2}, {"member": "Ge", "note": "As the cell repeats, its added Ge atoms form an endless network of sites under 4.7 Å apart. The field switches it in r²SCAN+rVV10 and the LDA. Its own record lists a doubt.", "r²SCAN+rVV10": 88.0, "PBEsol": 46.8, "LDA": 94.7}, {"member": "Hf", "note": "As the cell repeats, its added Hf atoms form an endless network of sites under 4.7 Å apart. Its own record lists a doubt.", "r²SCAN+rVV10": 99.1, "PBEsol": 117.0, "LDA": 93.2}, {"member": "Si", "note": "As the cell repeats, its added Si atoms form an endless network of sites under 4.7 Å apart. Its own record lists a doubt.", "r²SCAN+rVV10": 36.0, "PBEsol": 36.4, "LDA": 32.1}, {"member": "Sn", "note": "As the cell repeats, its added Sn atoms form an endless network of sites under 4.7 Å apart. Its own record lists a doubt.", "r²SCAN+rVV10": 42.8, "PBEsol": 45.2, "LDA": 41.7}, {"member": "Te", "note": "As the cell repeats, its added Te atoms form an endless network of sites under 4.7 Å apart. Its own record lists a doubt.", "r²SCAN+rVV10": 36.8, "PBEsol": 48.6, "LDA": 61.6}, {"member": "Zr", "note": "As the cell repeats, its added Zr atoms form an endless network of sites under 4.7 Å apart. Its own record lists a doubt.", "r²SCAN+rVV10": 133.0, "PBEsol": 155.0, "LDA": 116.0}], "agreement": {"margin": 3.5, "all methods": {"on_each_member's_sign": {"agree": 7, "disagree": 0}, "on_each_pair's_order": {"agree": 14, "disagree": 1, "too_close_to_tell": 6}}, "PBEsol against r²SCAN+rVV10": {"on_each_member's_sign": {"agree": 7, "disagree": 0}, "on_each_pair's_order": {"agree": 15, "disagree": 0, "too_close_to_tell": 6}, "mean_difference": 1.97, "mean_absolute_difference_as_percent_of_the_mean_size": 20.2, "mean_absolute_difference_in_changes_between_members_as_percent_of_their_mean_size": 50.9}, "LDA against r²SCAN+rVV10": {"on_each_member's_sign": {"agree": 7, "disagree": 0}, "on_each_pair's_order": {"agree": 16, "disagree": 1, "too_close_to_tell": 4}, "mean_difference": 0.257, "mean_absolute_difference_as_percent_of_the_mean_size": 12.9, "mean_absolute_difference_in_changes_between_members_as_percent_of_their_mean_size": 33.1}}}, {"quantity": "the gap, in eV", "methods_and_checks": ["DFT in VASP at 0 K, in small ordered cells, from structures that the learned potential PET-MAD proposed. Each functional has its own relaxations, but for the hybrids and any G₀W₀, which are on the r²SCAN+rVV10 structures. Of the checks against measurements that bear on such cells, HSE06 passed 1 and missed none, as the members' records say. A doped cell is one arrangement in one shape of cell, either of which can decide the sign of a change."], "members": [{"member": "Ce", "note": "As the cell repeats, its added Ce atoms form an endless network of sites under 4.7 Å apart. Its own record lists a doubt.", "r²SCAN+rVV10": 1.84, "PBEsol": 1.63, "LDA": 1.64, "HSE06": 3.28, "dielectric-dependent hybrid": 2.95}, {"member": "Ge", "note": "As the cell repeats, its added Ge atoms form an endless network of sites under 4.7 Å apart. Its own record lists a doubt.", "r²SCAN+rVV10": 1.96, "PBEsol": 1.54, "LDA": 1.49, "HSE06": 3.25, "dielectric-dependent hybrid": 3.16}, {"member": "Hf", "note": "As the cell repeats, its added Hf atoms form an endless network of sites under 4.7 Å apart. Its own record lists a doubt.", "r²SCAN+rVV10": 2.78, "PBEsol": 2.4, "LDA": 2.37, "HSE06": 3.99, "dielectric-dependent hybrid": 3.94}, {"member": "Si", "note": "As the cell repeats, its added Si atoms form an endless network of sites under 4.7 Å apart. Its own record lists a doubt.", "r²SCAN+rVV10": 2.01, "PBEsol": 1.6, "LDA": 1.56, "HSE06": 3.29, "dielectric-dependent hybrid": 3.35}, {"member": "Sn", "note": "As the cell repeats, its added Sn atoms form an endless network of sites under 4.7 Å apart. Its own record lists a doubt.", "r²SCAN+rVV10": 2.31, "PBEsol": 1.85, "LDA": 1.81, "HSE06": 3.58, "dielectric-dependent hybrid": 3.55}, {"member": "Te", "note": "As the cell repeats, its added Te atoms form an endless network of sites under 4.7 Å apart. Its own record lists a doubt.", "r²SCAN+rVV10": 2.33, "PBEsol": 2.17, "LDA": 2.02, "HSE06": 3.36, "dielectric-dependent hybrid": 3.32}, {"member": "Zr", "note": "As the cell repeats, its added Zr atoms form an endless network of sites under 4.7 Å apart. Its own record lists a doubt.", "r²SCAN+rVV10": 2.66, "PBEsol": 2.31, "LDA": 2.25, "HSE06": 3.85, "dielectric-dependent hybrid": 3.76}], "agreement": {"margin": 0.02, "all methods": {"on_each_member's_sign": {"agree": 7, "disagree": 0}, "on_each_pair's_order": {"agree": 17, "disagree": 4}}, "PBEsol against r²SCAN+rVV10": {"on_each_member's_sign": {"agree": 7, "disagree": 0}, "on_each_pair's_order": {"agree": 18, "disagree": 2, "too_close_to_tell": 1}, "mean_difference": -0.341, "mean_absolute_difference_as_percent_of_the_mean_size": 15.0, "mean_absolute_difference_in_changes_between_members_as_percent_of_their_mean_size": 30.4}, "LDA against r²SCAN+rVV10": {"on_each_member's_sign": {"agree": 7, "disagree": 0}, "on_each_pair's_order": {"agree": 18, "disagree": 2, "too_close_to_tell": 1}, "mean_difference": -0.393, "mean_absolute_difference_as_percent_of_the_mean_size": 17.3, "mean_absolute_difference_in_changes_between_members_as_percent_of_their_mean_size": 27.8}, "HSE06 against r²SCAN+rVV10": {"on_each_member's_sign": {"agree": 7, "disagree": 0}, "on_each_pair's_order": {"agree": 18, "disagree": 1, "too_close_to_tell": 2}, "mean_difference": 1.24, "mean_absolute_difference_as_percent_of_the_mean_size": 54.8, "mean_absolute_difference_in_changes_between_members_as_percent_of_their_mean_size": 33.0}, "dielectric-dependent hybrid against r²SCAN+rVV10": {"on_each_member's_sign": {"agree": 7, "disagree": 0}, "on_each_pair's_order": {"agree": 19, "disagree": 1, "too_close_to_tell": 1}, "mean_difference": 1.16, "mean_absolute_difference_as_percent_of_the_mean_size": 51.2, "mean_absolute_difference_in_changes_between_members_as_percent_of_their_mean_size": 31.3}}}]}